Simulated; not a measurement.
{"formula": "ZrGeTe3Se", "space_group": "Cmc2_1", "property": "effective masses", "method": {"name": "r²SCAN+rVV10 without spin–orbit coupling or phonons, as the bare bands' conductivity masses, averaged over each edge's carriers at 300 K", "program": "The DFT code and BoltzTraP2 26.3.1", "known_error": "In our tests against HSE06 with spin–orbit coupling, r²SCAN's mean masses were 8% off for the electrons of 12 semiconductors and 13% off for the holes of nine, which were mostly too light."}, "notes": ["The layers lie in the ac plane.", "A carrier's mass is the harmonic mean over directions.", "The distance to the next band is the least at one k-point, among the states within 0.1 eV of the edge.", "Spin–orbit coupling on its heavy atoms can change the masses markedly.", "Coordinates of k are in the reciprocal axes of the conventional cell.", "The remaining notes are on the crystal's structure and ground state.", "Without spin–orbit coupling, a narrow gap in r²SCAN+rVV10 of a compound of Sb, Te, Hg or Tl can be too wide as well as too narrow.", "With spin–orbit coupling a gap in r²SCAN+rVV10 is usually too narrow, so it needn't be nearer the real one than the gap without."], "structure": {"cell": {"a": 3.943, "b": 15.867, "c": 11.04}, "sites": [["Zr", "4a", 0, 0.1515, 0], ["Ge", "4a", 0, 0.2718, 0.1914], ["Te", "4a", 0, 0.1178, 0.7259], ["Te", "4a", 0, 0.2189, 0.4214], ["Te", "4a", 0, 0.4861, 0.4706], ["Se", "4a", 0, 0.3985, 0.6643]], "relaxed_in": "r²SCAN+rVV10", "starting_structure": "a calculated one from the Open Quantum Materials Database"}, "values": {"electron_mass_mₑ": 0.48, "electron_masses_by_direction_mₑ": {"along a": 0.32, "along b": 0.61, "along c": 0.64}, "electron_mass_within_layers_mₑ": 0.43, "electron_density_of_states_mass_mₑ": 0.82, "effective_density_of_conduction_states_at_300_K_per_cm3": 1.9e+19, "conduction_bottom_at": "near k = (0, 0, 0.42)", "distance_to_the_next_conduction_band_eV": 0.0, "hole_mass_mₑ": 0.59, "hole_masses_by_direction_mₑ": {"along a": 0.41, "along c": 0.58, "along b": 1.1}, "hole_mass_within_layers_mₑ": 0.48, "hole_density_of_states_mass_mₑ": 0.82, "effective_density_of_valence_states_at_300_K_per_cm3": 1.9e+19, "valence_top_at": "zone-boundary point k = (0, 1, 0)", "distance_to_the_next_valence_band_eV": 0.0}, "ground_state": {"method": "r²SCAN+rVV10", "program": "dft", "energy_above_hull_meV_per_atom": 47, "magnetic_order": "none"}, "run_times": {"this_property": ["r²SCAN+rVV10 single point with band energies, 6 runs (12 atoms, 80 k-points): from 20 s (bands at 241 k-points) to 86 s (bands at 320 k-points) on 16 vCPUs, summing to 4.4 min.", "r²SCAN+rVV10 single point with band energies (12 atoms, 80 k-points, bands at 2 k-points): 22 s on 4 vCPUs (Intel Xeon).", "BoltzTraP2, band interpolation and Boltzmann transport (12 atoms, 7 bands, 727 irreducible k-points): 21 s on 4 vCPUs (AMD EPYC).", "Together these used 73 vCPU-minutes."]}}